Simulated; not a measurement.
{"formula": "La2Pd4CuAl3", "space_group": "P-4m2", "property": "optical response and colour of a metal", "method": {"name": "r²SCAN", "program": "dft", "known_error": "In our tests on 21 metals, its reflectance near 633 nm missed the measured one by 4 percentage points in the median, but by 19 to 28 in copper, TiN and AuAl₂, and in an earlier test by 38 in VN."}, "notes": ["The spectrum is that of independent particles, without local fields or spin–orbit coupling. The free electrons' damping isn't calculated, but taken as 0.1 eV. The transitions between bands are smeared by 0.1 eV, and their lifetimes, which would smooth peaks and dips, are left out.", "A reflectance is a flat surface's at normal incidence, and the colour is that of its mirror reflection in daylight. They and ε are means over polarisations. The film is free-standing and has that mean ε, and the sunlight is AM1.5G. The sphere is far smaller than the wavelength, and a value for a range is a mean over photon energy.", "r²SCAN misplaces the f levels of La, so the transitions from or to them are unreliable.", "The lowest plasmon is taken as the first energy at which ε₁ rises through zero with an ε₂ under 2, or under 5 if that zero is sharp. The strongest peak of energy loss can lie far higher. Over 8 eV ε₁ often grazes zero, so the plasmon can be many eV wide, and another zero could have counted. Its energy hasn't been tested against measurement."], "values": {"unscreened_plasma_energy_of_free_electrons_eV": 4.53, "least_unscreened_plasma_energy_over_polarisations_eV": 3.14, "polarisation_of_plasmon_and_onset": "across c", "lowest_plasmon_eV": 11.86, "interband_onset_eV": null, "reflectance_percent": {"450 nm": 52, "550 nm": 54, "633 nm": 61, "650 nm": 63}, "permittivity_at_633_nm": {"ε1": -7.4, "ε2": 12}, "interband_ε2": {"0.5 eV": 92, "0.75 eV": 48, "1 eV": 33, "1.25 eV": 22, "1.5 eV": 16, "2 eV": 11, "3 eV": 6.7, "5 eV": 5.4}, "plasmonic_quality_−ε1/ε2_at_633_nm": 0.64, "colour_CIELAB": {"L*": 79, "a*": 2, "b*": 4, "C*": 4}, "sunlight_absorbed_by_an_opaque_piece_percent": 34, "daylight_through_a_10_nm_film_percent": 36, "width_of_hyperbolic_range_eV": 0.0, "absorption_of_a_small_sphere_in_water_um2_per_um3": {"400 to 700 nm": 28, "700 to 1350 nm": 5.1}, "mean_interband_ε2_from_800_to_2500_nm": 37}, "structure": {"cell": {"a": 4.359, "c": 10.226}, "sites": [["La", "2g", 0, 0.5, 0.255], ["Pd", "1a", 0, 0, 0], ["Pd", "1b", 0.5, 0.5, 0], ["Pd", "2g", 0, 0.5, 0.633], ["Cu", "1c", 0.5, 0.5, 0.5], ["Al", "1d", 0, 0, 0.5], ["Al", "2g", 0, 0.5, 0.8801]], "relaxed_in": "r²SCAN", "starting_structure": "a calculated one from the Alexandria database"}, "ground_state": {"method": "r²SCAN", "program": "dft", "energy_above_hull_meV_per_atom": 36, "magnetic_order": "none"}, "notes_on_the_results": {"notes": ["The free electrons' plasma energy is 4.53 eV (5.1 across c and 3.1 along c). The plasmon is given for light polarised across c, where the crystal conducts best. That polarisation's ε₁ first rises through zero at 5.55 eV, but with an ε₂ of 4.6 that is too damped to count as a plasmon. With such a loss a zero counts only if its width is under a fifth of its energy, and this one's width is 4.94 eV. The lowest zero that is sharp, or has little loss, is the plasmon at 11.86 eV.", "Up to 8 eV, the mean ε₂ of the transitions between bands has a local peak of 8.5 at 3.5 eV. For light polarised across c, the ε₂ of the transitions between bands is already over 1 at 0.3 eV, the lowest energy that is looked at, so no onset is given. A clear window, in which it stays under 1 just above the plasmon, is looked for only where the plasmon lies under 5 eV.", "At 633 nm, depending on the polarisation, it reflects 62% across c and 59% along c, a contrast of 3 points.", "Between 0.5 and 5 eV, a small sphere of it in water absorbs with its most prominent peak at 2.96 eV, where its cross-section for each volume is 46 μm² per μm³ and ε is −2.9 + 6.0i for the polarisation that absorbs most. By 5 eV that cross-section has risen further, to 83. The sphere's plasmon needs ε₁ near −3.5 and a small ε₂.", "From 2.95 eV to 3.54 eV, ε₁ is negative for one polarisation and positive for another, and that is the widest of several such stretches. But to count as hyperbolic it has to be larger in size than ε₂ in both, and no such range is 0.05 eV wide. Within that stretch it comes nearest at 3.44 eV, where ε is −1.3 + 7.5i across c and 1.8 + 10i along c."]}, "run_times": {"this_property": ["r²SCAN single point with independent-particle optics (10 atoms, 294 k-points, 147-point k-mesh for the optics, 167 bands, k·p interpolation between the k-points): 99 s on 4 vCPUs (AMD EPYC)."]}}